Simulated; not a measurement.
{"formula": "Ce2BiN", "space_group": "P4/nmm", "property": "magnetic moments under pressure", "method": {"name": "r²SCAN+rVV10, from cells of slightly less and more volume with the shape and atoms relaxed, at 0 K", "program": "dft", "known_error": "In our tests of r²SCAN on three strongly magnetic metals, the net moment's fall with pressure was within 12% of the measured one in two of them, but three times too small in YFe₂, and in 29 crystals whose d ln m/d ln V was 1 or more, another meta-GGA found no magnetic order in half, and typically differed by a factor of two in the rest."}, "notes": ["The values leave out spin–orbit coupling.", "The remaining notes are on the crystal's structure and ground state.", "r²SCAN leaves the 4f electron of trivalent Ce at the Fermi level, which can make an insulator a metal. A partly filled 4f shell has several states in r²SCAN, and a calculation can end in one that is up to 0.1 eV per atom above the lowest.", "r²SCAN+rVV10 can give a metal moments that are too large, or that the real one lacks, and can choose the wrong order."], "caution": "The crystal's structure or ground state is in some doubt; see the notes after the results.", "structure": {"origin_choice": 2, "cell": {"a": 4.709, "c": 9.324}, "sites": [["Ce", "2a", 0.75, 0.25, 0], ["Ce", "2c", 0.25, 0.25, 0.3276], ["Bi", "2c", 0.25, 0.25, 0.6997], ["N", "2c", 0.25, 0.25, 0.0876]], "relaxed_in": "r²SCAN+rVV10", "starting_structure": "a calculated one from the Materials Project"}, "values": {"log_moment_slope_with_log_volume": 0.32, "hydrostatic_bulk_modulus_GPa": 61.0}, "ground_state": {"method": "r²SCAN+rVV10", "program": "dft", "energy_above_hull_meV_per_atom": 0, "magnetic_order": "ferromagnetic", "kind_of_order_is_decided_in_this_method": false}, "notes_on_the_results": {"notes": ["With 2% less and more volume (steps of 0.02 in ln V), and the shape and atoms relaxed, in the same magnetic order, the pressure changes by +1.29 and −1.15 GPa, which is a bulk modulus of 61.0 GPa. Each 1% of volume changes a by 0.29% and c by 0.42%.", "The integral of the spin density's size, which is 0.54 μB per atom, changes by −0.43% when squeezed and by +0.83% when stretched, so d ln m/d ln V is 0.32. The net moment changes by −0.003 and +0.013 μB per formula unit.", "The remaining notes are on the crystal's structure and ground state.", "The magnetic order is undecided, since the lowest states are too close to rank with confidence.", "A distortion to a lower symmetry shifts atoms by up to 0.02 Å, which is averaged out in the structure that is given."]}, "run_times": {"this_property": ["r²SCAN+rVV10 relaxation in a fixed cell, 7 runs (16 atoms, 216 k-points, spin-polarised): from 6.6 min (3 steps) to 15 min (7 steps) on 16 vCPUs (AMD EPYC), summing to 68 min."]}}